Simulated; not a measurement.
{"material": "amorphous Mg₀.₆Al₀.₄O₁.₂ on 4H-SiC", "family": "amorphous insulators on GaN and silicon carbide", "design": {"channel": "4H-SiC", "host": "Mg", "guest": "Al", "share": 0.4, "nitrogen": 0}, "what": "one periodic stack of amorphous Mg₀.₆Al₀.₄O₁.₂ and 4H-SiC(0001), with two interfaces", "formula": "Al22Mg33C120H24O78Si120", "method": "Quenched from the melt with the learned potential PET-MAD, and partly relaxed in r²SCAN with the channel's inner planes held. The barriers use this stack's line-up, HSE06 edges for the channel, and dielectric-dependent PBE0 edges for the vibrating glass. The channel is two mirrored halves, whose backs are capped with hydrogen and face each other across a gap.", "check_against_measurements": {"summary": "Barriers for holes were compared with 18 photoemission values from three groups, mostly of simple oxides on GaN. A change of insulator within one group's values was 0.63 eV off, against 1.03 eV for predicting no change, but among the metal oxides alone it was hardly better than predicting no change. Barriers for electrons failed the same check (1.6 eV off, no better than no change), and oxynitrides, the interface's own dipole and the other properties are unchecked.", "properties": {"barrier for holes": {"bar": "missed, with an error in a change of 0.63 eV, where 0.5 was allowed and predicting no change gives 1.03", "least_change_taken_as_resolved": "0.65 eV"}}, "failed": {"barrier for electrons": "an error in a change of 1.63 eV, against a bar of 0.50 and 1.60 for predicting no change"}}, "known_limit": "Against 12 measured cases on GaN and SiC, ten of this method's conduction edges were within about 0.8 eV, as often high as low. MgO's was about 3 eV too low, and that of an oxide of Al and Ti 1.5 eV too high. So a change in the barrier for electrons between insulators was no better than predicting none.", "caveats": ["By our own rule, a cell is partly crystallised if its cations' strongest Bragg peak is over half a perfect crystal's. Glassy ones have 0.15 to 0.4 of it, and some lie between.", "The hybrid's gaps of these glasses can miss those of real films by about 2 eV either way. Silica's is 9.9 eV against a measured 8.9 (Afanas'ev and Stesmans, 2000), and MgO's barriers on GaN are 2.3 eV for holes and 0.1 for electrons, against a measured 1.2 and 2.8 (Supardan and colleagues, 2019)."], "why_null": "On GaN, this method put the conduction edge about 3 eV too low for MgO, and 1.5 eV too high for an oxide of Al and Ti, so it gives no barrier for electrons for insulators like those.", "quench_ps": 13.8, "partly_crystallised": false, "strongest_bragg_peak_of_the_cations": 0.406, "barriers_ev": {"electrons": null, "holes": 2.673}, "r2scan_gap_at_one_k_point_ev": 2.451, "largest_force_left_ev_angstrom": 0.123, "structure_from_learned_potential": {"lattice_angstrom": [[9.228, 5.328, 0.0], [-9.228, 5.328, 0.0], [0.0, 0.0, 44.806]], "sites_fractional": [["Si", 0.0003, 0.5013, 0.6127], ["Si", 0.1691, 0.8374, 0.611], ["Si", 0.9995, 0.0001, 0.6123], ["Si", 0.1668, 0.3362, 0.6113], ["Si", 0.3324, 0.6668, 0.6112], ["Si", 0.3333, 0.1652, 0.6116], ["Si", 0.5016, 0.5012, 0.6104], ["Si", 0.671, 0.8336, 0.6104], ["Si", 0.5029, 0.0006, 0.6092], ["Si", 0.6672, 0.3324, 0.612], ["Si", 0.8335, 0.6645, 0.6111], ["Si", 0.8334, 0.1643, 0.6123], ["C", 0.1671, 0.6689, 0.598], ["C", 0.335, 0.0011, 0.5969], ["C", 0.1667, 0.1664, 0.5985], ["C", 0.3342, 0.502, 0.5972], ["C", 0.5015, 0.8322, 0.5975], ["C", 0.4996, 0.332, 0.598], ["C", 0.6687, 0.6667, 0.5968], ["C", 0.8359, 0.0006, 0.5972], ["C", 0.669, 0.1674, 0.5974], ["C", 0.8332, 0.4986, 0.5977], ["C", 0.001, 0.8343, 0.5982], ["C", 0.9986, 0.3335, 0.5983], ["Si", 0.1665, 0.6669, 0.5555], ["Si", 0.3334, 0.0003, 0.5549], ["Si", 0.1664, 0.1665, 0.5557], ["Si", 0.3333, 0.5005, 0.5552], ["Si", 0.5001, 0.8327, 0.5551], ["Si", 0.4998, 0.3329, 0.5555], ["Si", 0.6671, 0.6666, 0.555], ["Si", 0.8341, 0.0004, 0.5552], ["Si", 0.6676, 0.1673, 0.5553], ["Si", 0.8332, 0.4995, 0.5555], ["Si", 0.0, 0.8335, 0.5555], ["Si", 0.9993, 0.3333, 0.5558], ["C", 0.1667, 0.5, 0.5415], ["C", 0.3333, 0.8333, 0.5415], ["C", 0.1667, 1.0, 0.5415], ["C", 0.3333, 0.3333, 0.5415], ["C", 0.5, 0.6667, 0.5415], ["C", 0.5, 0.1667, 0.5415], ["C", 0.6667, 0.5, 0.5415], ["C", 0.8333, 0.8333, 0.5415], ["C", 0.6667, 1.0, 0.5415], ["C", 0.8333, 0.3333, 0.5415], ["C", 0.0, 0.6667, 0.5415], ["C", 0.0, 0.1667, 0.5415], ["Si", 0.1667, 0.5, 0.4992], ["Si", 0.3333, 0.8333, 0.4992], ["Si", 0.1667, 1.0, 0.4992], ["Si", 0.3333, 0.3333, 0.4992], ["Si", 0.5, 0.6667, 0.4992], ["Si", 0.5, 0.1667, 0.4992], ["Si", 0.6667, 0.5, 0.4992], ["Si", 0.8333, 0.8333, 0.4992], ["Si", 0.6667, 1.0, 0.4992], ["Si", 0.8333, 0.3333, 0.4992], ["Si", 0.0, 0.6667, 0.4992], ["Si", 0.0, 0.1667, 0.4992], ["C", 0.1667, 0.6667, 0.4852], ["C", 0.3333, 0.0, 0.4852], ["C", 0.1667, 0.1667, 0.4852], ["C", 0.3333, 0.5, 0.4852], ["C", 0.5, 0.8333, 0.4852], ["C", 0.5, 0.3333, 0.4852], ["C", 0.6667, 0.6667, 0.4852], ["C", 0.8333, 0.0, 0.4852], ["C", 0.6667, 0.1667, 0.4852], ["C", 0.8333, 0.5, 0.4852], ["C", 0.0, 0.8333, 0.4852], ["C", 0.0, 0.3333, 0.4852], ["Si", 0.1667, 0.6667, 0.443], ["Si", 0.3333, 0.0, 0.443], ["Si", 0.1667, 0.1667, 0.443], ["Si", 0.3333, 0.5, 0.443], ["Si", 0.5, 0.8333, 0.443], ["Si", 0.5, 0.3333, 0.443], ["Si", 0.6667, 0.6667, 0.443], ["Si", 0.8333, 0.0, 0.443], ["Si", 0.6667, 0.1667, 0.443], ["Si", 0.8333, 0.5, 0.443], ["Si", 0.0, 0.8333, 0.443], ["Si", 0.0, 0.3333, 0.443], ["C", 1.0, 0.5, 0.4291], ["C", 0.1667, 0.8333, 0.4291], ["C", 0.0, 0.0, 0.4291], ["C", 0.1667, 0.3333, 0.4291], ["C", 0.3333, 0.6667, 0.4291], ["C", 0.3333, 0.1667, 0.4291], ["C", 0.5, 0.5, 0.4291], ["C", 0.6667, 0.8333, 0.4291], ["C", 0.5, 1.0, 0.4291], ["C", 0.6667, 0.3333, 0.4291], ["C", 0.8333, 0.6667, 0.4291], ["C", 0.8333, 0.1667, 0.4291], ["Si", 1.0, 0.5, 0.3868], ["Si", 0.1667, 0.8333, 0.3868], ["Si", 0.0, 0.0, 0.3868], ["Si", 0.1667, 0.3333, 0.3868], ["Si", 0.3333, 0.6667, 0.3868], ["Si", 0.3333, 0.1667, 0.3868], ["Si", 0.5, 0.5, 0.3868], ["Si", 0.6667, 0.8333, 0.3868], ["Si", 0.5, 1.0, 0.3868], ["Si", 0.6667, 0.3333, 0.3868], ["Si", 0.8333, 0.6667, 0.3868], ["Si", 0.8333, 0.1667, 0.3868], ["C", 0.1667, 0.6667, 0.3728], ["C", 0.3333, 0.0, 0.3728], ["C", 0.1667, 0.1667, 0.3728], ["C", 0.3333, 0.5, 0.3728], ["C", 0.5, 0.8333, 0.3728], ["C", 0.5, 0.3333, 0.3728], ["C", 0.6667, 0.6667, 0.3728], ["C", 0.8333, 0.0, 0.3728], ["C", 0.6667, 0.1667, 0.3728], ["C", 0.8333, 0.5, 0.3728], ["C", 0.0, 0.8333, 0.3728], ["C", 0.0, 0.3333, 0.3728], ["H", 0.1667, 0.6667, 0.3489], ["H", 0.3333, 0.0, 0.3489], ["H", 0.1667, 0.1667, 0.3489], ["H", 0.3333, 0.5, 0.3489], ["H", 0.5, 0.8333, 0.3489], ["H", 0.5, 0.3333, 0.3489], ["H", 0.6667, 0.6667, 0.3489], ["H", 0.8333, 0.0, 0.3489], ["H", 0.6667, 0.1667, 0.3489], ["H", 0.8333, 0.5, 0.3489], ["H", 0.0, 0.8333, 0.3489], ["H", 0.0, 0.3333, 0.3489], ["Si", 0.9987, 0.5059, 0.9992], ["Si", 0.1659, 0.8389, 0.9996], ["Si", 0.9992, 0.0034, 0.0001], ["Si", 0.1673, 0.3395, 0.0003], ["Si", 0.3334, 0.6717, 0.0005], ["Si", 0.3321, 0.1678, 0.0009], ["Si", 0.4942, 0.5024, 0.9996], ["Si", 0.6626, 0.8357, 0.0004], ["Si", 0.4962, 0.0012, 0.9993], ["Si", 0.6665, 0.3384, 0.0], ["Si", 0.836, 0.6731, 0.0001], ["Si", 0.8324, 0.1693, 0.9991], ["C", 0.1666, 0.672, 0.0133], ["C", 0.3325, 0.0017, 0.0143], ["C", 0.1651, 0.1705, 0.0138], ["C", 0.3315, 0.5048, 0.0146], ["C", 0.4986, 0.8371, 0.0143], ["C", 0.498, 0.337, 0.0136], ["C", 0.6649, 0.6685, 0.0132], ["C", 0.8319, 0.0017, 0.0135], ["C", 0.6646, 0.168, 0.013], ["C", 0.8333, 0.5049, 0.0141], ["C", 0.0016, 0.8387, 0.0143], ["C", 0.9987, 0.3372, 0.0133], ["Si", 0.1666, 0.6676, 0.0559], ["Si", 0.3333, 1.0, 0.0564], ["Si", 0.1662, 0.1672, 0.0562], ["Si", 0.333, 0.5008, 0.0565], ["Si", 0.4997, 0.8341, 0.0564], ["Si", 0.4998, 0.3342, 0.056], ["Si", 0.6663, 0.6667, 0.0559], ["Si", 0.8332, 0.0003, 0.0561], ["Si", 0.6662, 0.1666, 0.0557], ["Si", 0.8334, 0.5008, 0.0561], ["Si", 0.0005, 0.8343, 0.0564], ["Si", 0.9996, 0.334, 0.0558], ["C", 0.1667, 0.5, 0.0701], ["C", 0.3333, 0.8333, 0.0701], ["C", 0.1667, 1.0, 0.0701], ["C", 0.3333, 0.3333, 0.0701], ["C", 0.5, 0.6667, 0.0701], ["C", 0.5, 0.1667, 0.0701], ["C", 0.6667, 0.5, 0.0701], ["C", 0.8333, 0.8333, 0.0701], ["C", 0.6667, 1.0, 0.0701], ["C", 0.8333, 0.3333, 0.0701], ["C", 0.0, 0.6667, 0.0701], ["C", 0.0, 0.1667, 0.0701], ["Si", 0.1667, 0.5, 0.1124], ["Si", 0.3333, 0.8333, 0.1124], ["Si", 0.1667, 1.0, 0.1124], ["Si", 0.3333, 0.3333, 0.1124], ["Si", 0.5, 0.6667, 0.1124], ["Si", 0.5, 0.1667, 0.1124], ["Si", 0.6667, 0.5, 0.1124], ["Si", 0.8333, 0.8333, 0.1124], ["Si", 0.6667, 1.0, 0.1124], ["Si", 0.8333, 0.3333, 0.1124], ["Si", 0.0, 0.6667, 0.1124], ["Si", 0.0, 0.1667, 0.1124], ["C", 0.1667, 0.6667, 0.1265], ["C", 0.3333, 0.0, 0.1265], ["C", 0.1667, 0.1667, 0.1265], ["C", 0.3333, 0.5, 0.1265], ["C", 0.5, 0.8333, 0.1265], ["C", 0.5, 0.3333, 0.1265], ["C", 0.6667, 0.6667, 0.1265], ["C", 0.8333, 0.0, 0.1265], ["C", 0.6667, 0.1667, 0.1265], ["C", 0.8333, 0.5, 0.1265], ["C", 0.0, 0.8333, 0.1265], ["C", 0.0, 0.3333, 0.1265], ["Si", 0.1667, 0.6667, 0.1686], ["Si", 0.3333, 0.0, 0.1686], ["Si", 0.1667, 0.1667, 0.1686], ["Si", 0.3333, 0.5, 0.1686], ["Si", 0.5, 0.8333, 0.1686], ["Si", 0.5, 0.3333, 0.1686], ["Si", 0.6667, 0.6667, 0.1686], ["Si", 0.8333, 0.0, 0.1686], ["Si", 0.6667, 0.1667, 0.1686], ["Si", 0.8333, 0.5, 0.1686], ["Si", 0.0, 0.8333, 0.1686], ["Si", 0.0, 0.3333, 0.1686], ["C", 1.0, 0.5, 0.1825], ["C", 0.1667, 0.8333, 0.1825], ["C", 0.0, 0.0, 0.1825], ["C", 0.1667, 0.3333, 0.1825], ["C", 0.3333, 0.6667, 0.1825], ["C", 0.3333, 0.1667, 0.1825], ["C", 0.5, 0.5, 0.1825], ["C", 0.6667, 0.8333, 0.1825], ["C", 0.5, 1.0, 0.1825], ["C", 0.6667, 0.3333, 0.1825], ["C", 0.8333, 0.6667, 0.1825], ["C", 0.8333, 0.1667, 0.1825], ["Si", 1.0, 0.5, 0.2248], ["Si", 0.1667, 0.8333, 0.2248], ["Si", 0.0, 0.0, 0.2248], ["Si", 0.1667, 0.3333, 0.2248], ["Si", 0.3333, 0.6667, 0.2248], ["Si", 0.3333, 0.1667, 0.2248], ["Si", 0.5, 0.5, 0.2248], ["Si", 0.6667, 0.8333, 0.2248], ["Si", 0.5, 1.0, 0.2248], ["Si", 0.6667, 0.3333, 0.2248], ["Si", 0.8333, 0.6667, 0.2248], ["Si", 0.8333, 0.1667, 0.2248], ["C", 0.1667, 0.6667, 0.2389], ["C", 0.3333, 0.0, 0.2389], ["C", 0.1667, 0.1667, 0.2389], ["C", 0.3333, 0.5, 0.2389], ["C", 0.5, 0.8333, 0.2389], ["C", 0.5, 0.3333, 0.2389], ["C", 0.6667, 0.6667, 0.2389], ["C", 0.8333, 0.0, 0.2389], ["C", 0.6667, 0.1667, 0.2389], ["C", 0.8333, 0.5, 0.2389], ["C", 0.0, 0.8333, 0.2389], ["C", 0.0, 0.3333, 0.2389], ["H", 0.1667, 0.6667, 0.2627], ["H", 0.3333, 0.0, 0.2627], ["H", 0.1667, 0.1667, 0.2627], ["H", 0.3333, 0.5, 0.2627], ["H", 0.5, 0.8333, 0.2627], ["H", 0.5, 0.3333, 0.2627], ["H", 0.6667, 0.6667, 0.2627], ["H", 0.8333, 0.0, 0.2627], ["H", 0.6667, 0.1667, 0.2627], ["H", 0.8333, 0.5, 0.2627], ["H", 0.0, 0.8333, 0.2627], ["H", 0.0, 0.3333, 0.2627], ["O", 0.7549, 0.3104, 0.9064], ["Al", 0.8389, 0.7418, 0.733], ["O", 0.4865, 0.6708, 0.9172], ["O", 0.0736, 0.4431, 0.744], ["O", 0.5512, 0.9416, 0.7434], ["O", 0.1611, 0.8466, 0.9618], ["O", 0.1311, 0.433, 0.8594], ["Al", 0.3354, 0.0187, 0.9387], ["Mg", 0.1678, 0.9978, 0.7666], ["O", 0.4861, 0.722, 0.8035], ["Al", 0.6879, 0.0942, 0.7651], ["Al", 0.4911, 0.2213, 0.7686], ["Mg", 0.8371, 0.6591, 0.8272], ["O", 0.679, 0.8364, 0.6471], ["O", 0.8362, 0.5529, 0.8644], ["Mg", 0.3428, 0.5037, 0.6688], ["Al", 0.994, 0.8442, 0.9394], ["Mg", 0.774, 0.1416, 0.8909], ["O", 0.3928, 0.455, 0.846], ["O", 0.0018, 0.515, 0.963], ["Mg", 0.1113, 0.9037, 0.8805], ["O", 0.3649, 0.0532, 0.7534], ["Al", 0.6083, 0.804, 0.8882], ["O", 0.3371, 0.8596, 0.6946], ["O", 0.6618, 0.2444, 0.7596], ["Mg", 0.503, 0.831, 0.6695], ["Al", 0.1456, 0.7497, 0.8057], ["Mg", 0.9426, 0.3438, 0.9385], ["O", 0.0068, 0.732, 0.9091], ["O", 0.1765, 0.14, 0.855], ["Mg", 0.1642, 0.6834, 0.6729], ["O", 0.649, 0.5005, 0.9128], ["O", 0.3364, 0.3508, 0.694], ["Mg", 0.0058, 0.5197, 0.8472], ["O", 0.9358, 0.8289, 0.8564], ["O", 0.0012, 0.8893, 0.7428], ["Al", 0.1382, 0.3703, 0.895], ["O", 0.1811, 0.8578, 0.6488], ["Mg", 0.9802, 0.0582, 0.7373], ["O", 0.3153, 0.9887, 0.865], ["O", 0.4186, 0.2583, 0.802], ["O", 0.9782, 0.1383, 0.6978], ["Al", 0.3346, 0.8379, 0.8729], ["Al", 0.8283, 0.6956, 0.8878], ["O", 0.7901, 0.3376, 0.705], ["Mg", 0.9355, 0.2874, 0.719], ["Al", 0.619, 0.8363, 0.7225], ["O", 0.5092, 0.6818, 0.6981], ["Mg", 0.3279, 0.5972, 0.8342], ["O", 0.2185, 0.4299, 0.7986], ["Al", 0.8111, 0.156, 0.8293], ["O", 0.8484, 0.6977, 0.9639], ["O", 0.1754, 0.018, 0.9176], ["Mg", 0.4937, 0.3236, 0.6747], ["O", 0.654, 0.4936, 0.6977], ["O", 0.4705, 0.979, 0.962], ["O", 0.1975, 0.7207, 0.7702], ["O", 0.6912, 0.7635, 0.7505], ["Mg", 0.0285, 0.6105, 0.7421], ["Mg", 0.3231, 0.3488, 0.7726], ["O", 0.6382, 0.565, 0.8057], ["O", 0.9744, 0.2155, 0.9075], ["Mg", 0.1583, 0.2034, 0.6755], ["O", 0.3319, 0.1488, 0.6492], ["O", 0.3425, 0.6769, 0.9629], ["O", 0.9933, 0.9981, 0.6501], ["O", 0.9704, 0.6057, 0.811], ["Al", 0.3261, 0.5141, 0.9406], ["O", 0.217, 0.7163, 0.8419], ["O", 0.0056, 0.5167, 0.6487], ["O", 0.7637, 0.0091, 0.8554], ["Al", 0.5122, 0.4137, 0.8279], ["Mg", 0.1771, 0.3087, 0.8347], ["O", 0.6653, 0.327, 0.6487], ["Mg", 0.6771, 0.1714, 0.6758], ["O", 0.8205, 0.1419, 0.6487], ["Al", 0.7212, 0.3696, 0.8712], ["O", 0.6617, 0.6881, 0.8716], ["Mg", 0.9604, 0.0187, 0.8473], ["O", 0.6778, 0.9766, 0.694], ["Al", 0.5675, 0.6506, 0.781], ["Al", 0.3566, 0.002, 0.6671], ["O", 0.8605, 0.1394, 0.7529], ["Al", 0.6237, 0.3332, 0.9281], ["Mg", 0.6636, 0.6572, 0.9421], ["O", 0.9748, 0.1758, 0.8175], ["Mg", 0.9845, 0.8162, 0.6738], ["Mg", 0.4933, 0.5028, 0.8872], ["O", 0.4805, 0.1285, 0.6952], ["O", 0.6715, 0.3438, 0.9645], ["Mg", 0.0399, 0.2787, 0.7775], ["O", 0.8214, 0.823, 0.697], ["O", 0.1483, 0.1764, 0.7624], ["O", 0.8348, 0.8293, 0.9171], ["O", 0.3294, 0.6679, 0.6486], ["Al", 0.4276, 0.9876, 0.7246], ["O", 0.6489, 0.8368, 0.9634], ["O", 0.5457, 0.3274, 0.8586], ["Mg", 0.5892, 0.8862, 0.8276], ["O", 0.8259, 0.5778, 0.7454], ["Mg", 0.8409, 0.5008, 0.6751], ["O", 0.8081, 0.2919, 0.85], ["O", 0.4795, 0.5115, 0.9631], ["O", 0.518, 0.364, 0.7462], ["O", 0.4735, 0.8013, 0.8633], ["Mg", 0.3359, 0.1801, 0.8868], ["Mg", 0.6683, 0.6607, 0.6718], ["O", 0.3344, 0.8427, 0.9143], ["O", 0.2954, 0.3577, 0.9086], ["Mg", 0.1799, 0.1825, 0.9413], ["Mg", 0.2559, 0.5762, 0.7672], ["O", 0.8328, 0.6633, 0.6477], ["O", 0.6473, 0.9537, 0.9127], ["O", 0.4207, 0.5459, 0.7566], ["O", 0.0098, 0.6735, 0.698], ["O", 0.9994, 0.0022, 0.9624], ["O", 0.1843, 0.3495, 0.9635], ["O", 0.4647, 0.1755, 0.9172], ["O", 0.6686, 0.063, 0.8036], ["O", 0.5065, 0.5052, 0.6468], ["Mg", 0.2903, 0.0803, 0.8294], ["Al", 0.6973, 0.4051, 0.7305], ["Mg", 0.14, 0.6721, 0.9342], ["Mg", 0.8228, 0.9949, 0.9397], ["O", 0.1671, 0.9231, 0.8052], ["Mg", 0.4823, 0.4931, 0.7206], ["Al", 0.4889, 0.8383, 0.9389], ["O", 0.1755, 0.3468, 0.6471], ["O", 0.1686, 0.5098, 0.9197], ["Al", 0.8364, 0.0014, 0.6732], ["O", 0.4982, 0.9962, 0.6462], ["O", 0.8387, 0.1657, 0.9627], ["O", 0.3213, 0.149, 0.9649]]}, "structure_after_r2scan": {"lattice_angstrom": [[9.228, 5.328, 0.0], [-9.228, 5.328, 0.0], [0.0, 0.0, 44.806]], "sites_fractional": [["Si", 0.001, 0.4992, 0.6131], ["Si", 0.1695, 0.8353, 0.6112], ["Si", 0.9997, 0.9984, 0.6125], ["Si", 0.1673, 0.3342, 0.6118], ["Si", 0.3327, 0.6643, 0.6116], ["Si", 0.3338, 0.1631, 0.612], ["Si", 0.5025, 0.4992, 0.6108], ["Si", 0.6715, 0.832, 0.6109], ["Si", 0.5034, 0.9987, 0.6097], ["Si", 0.6681, 0.3306, 0.6125], ["Si", 0.8339, 0.6627, 0.6116], ["Si", 0.8339, 0.1623, 0.6127], ["C", 0.1677, 0.667, 0.5982], ["C", 0.3356, 0.9992, 0.5971], ["C", 0.1675, 0.1648, 0.5988], ["C", 0.3349, 0.4997, 0.5974], ["C", 0.5018, 0.8305, 0.5978], ["C", 0.5002, 0.3301, 0.5982], ["C", 0.6691, 0.6652, 0.5971], ["C", 0.836, 0.9989, 0.5974], ["C", 0.6693, 0.1655, 0.5977], ["C", 0.834, 0.4971, 0.5979], ["C", 0.0013, 0.8325, 0.5984], ["C", 0.9993, 0.3316, 0.5985], ["Si", 0.1665, 0.6667, 0.5558], ["Si", 0.3335, 0.0001, 0.5552], ["Si", 0.1665, 0.1663, 0.556], ["Si", 0.3334, 0.5003, 0.5555], ["Si", 0.5001, 0.8325, 0.5554], ["Si", 0.4998, 0.3327, 0.5558], ["Si", 0.6671, 0.6665, 0.5553], ["Si", 0.8342, 0.0002, 0.5555], ["Si", 0.6677, 0.1672, 0.5556], ["Si", 0.8332, 0.4992, 0.5559], ["Si", 0.0, 0.8334, 0.5558], ["Si", 0.9992, 0.3331, 0.5561], ["C", 0.1667, 0.5, 0.5415], ["C", 0.3333, 0.8333, 0.5415], ["C", 0.1667, 1.0, 0.5415], ["C", 0.3333, 0.3333, 0.5415], ["C", 0.5, 0.6667, 0.5415], ["C", 0.5, 0.1667, 0.5415], ["C", 0.6667, 0.5, 0.5415], ["C", 0.8333, 0.8333, 0.5415], ["C", 0.6667, 1.0, 0.5415], ["C", 0.8333, 0.3333, 0.5415], ["C", 0.0, 0.6667, 0.5415], ["C", 0.0, 0.1667, 0.5415], ["Si", 0.1667, 0.5, 0.4992], ["Si", 0.3333, 0.8333, 0.4992], ["Si", 0.1667, 1.0, 0.4992], ["Si", 0.3333, 0.3333, 0.4992], ["Si", 0.5, 0.6667, 0.4992], ["Si", 0.5, 0.1667, 0.4992], ["Si", 0.6667, 0.5, 0.4992], ["Si", 0.8333, 0.8333, 0.4992], ["Si", 0.6667, 1.0, 0.4992], ["Si", 0.8333, 0.3333, 0.4992], ["Si", 0.0, 0.6667, 0.4992], ["Si", 0.0, 0.1667, 0.4992], ["C", 0.1667, 0.6667, 0.4852], ["C", 0.3333, 0.0, 0.4852], ["C", 0.1667, 0.1667, 0.4852], ["C", 0.3333, 0.5, 0.4852], ["C", 0.5, 0.8333, 0.4852], ["C", 0.5, 0.3333, 0.4852], ["C", 0.6667, 0.6667, 0.4852], ["C", 0.8333, 0.0, 0.4852], ["C", 0.6667, 0.1667, 0.4852], ["C", 0.8333, 0.5, 0.4852], ["C", 0.0, 0.8333, 0.4852], ["C", 0.0, 0.3333, 0.4852], ["Si", 0.1667, 0.6667, 0.443], ["Si", 0.3333, 0.0, 0.443], ["Si", 0.1667, 0.1667, 0.443], ["Si", 0.3333, 0.5, 0.443], ["Si", 0.5, 0.8333, 0.443], ["Si", 0.5, 0.3333, 0.443], ["Si", 0.6667, 0.6667, 0.443], ["Si", 0.8333, 0.0, 0.443], ["Si", 0.6667, 0.1667, 0.443], ["Si", 0.8333, 0.5, 0.443], ["Si", 0.0, 0.8333, 0.443], ["Si", 0.0, 0.3333, 0.443], ["C", 1.0, 0.5, 0.4291], ["C", 0.1667, 0.8333, 0.4291], ["C", 0.0, 0.0, 0.4291], ["C", 0.1667, 0.3333, 0.4291], ["C", 0.3333, 0.6667, 0.4291], ["C", 0.3333, 0.1667, 0.4291], ["C", 0.5, 0.5, 0.4291], ["C", 0.6667, 0.8333, 0.4291], ["C", 0.5, 1.0, 0.4291], ["C", 0.6667, 0.3333, 0.4291], ["C", 0.8333, 0.6667, 0.4291], ["C", 0.8333, 0.1667, 0.4291], ["Si", 1.0, 0.5, 0.3868], ["Si", 0.1667, 0.8333, 0.3868], ["Si", 0.0, 0.0, 0.3868], ["Si", 0.1667, 0.3333, 0.3868], ["Si", 0.3333, 0.6667, 0.3868], ["Si", 0.3333, 0.1667, 0.3868], ["Si", 0.5, 0.5, 0.3868], ["Si", 0.6667, 0.8333, 0.3868], ["Si", 0.5, 1.0, 0.3868], ["Si", 0.6667, 0.3333, 0.3868], ["Si", 0.8333, 0.6667, 0.3868], ["Si", 0.8333, 0.1667, 0.3868], ["C", 0.1667, 0.6667, 0.3728], ["C", 0.3333, 0.0, 0.3728], ["C", 0.1667, 0.1667, 0.3728], ["C", 0.3333, 0.5, 0.3728], ["C", 0.5, 0.8333, 0.3728], ["C", 0.5, 0.3333, 0.3728], ["C", 0.6667, 0.6667, 0.3728], ["C", 0.8333, 0.0, 0.3728], ["C", 0.6667, 0.1667, 0.3728], ["C", 0.8333, 0.5, 0.3728], ["C", 0.0, 0.8333, 0.3728], ["C", 0.0, 0.3333, 0.3728], ["H", 0.1667, 0.6667, 0.3489], ["H", 0.3333, 0.0, 0.3489], ["H", 0.1667, 0.1667, 0.3489], ["H", 0.3333, 0.5, 0.3489], ["H", 0.5, 0.8333, 0.3489], ["H", 0.5, 0.3333, 0.3489], ["H", 0.6667, 0.6667, 0.3489], ["H", 0.8333, 0.0, 0.3489], ["H", 0.6667, 0.1667, 0.3489], ["H", 0.8333, 0.5, 0.3489], ["H", 0.0, 0.8333, 0.3489], ["H", 0.0, 0.3333, 0.3489], ["Si", 0.9975, 0.5019, 0.9992], ["Si", 0.1646, 0.835, 0.9998], ["Si", 0.9983, 0.9997, 0.0002], ["Si", 0.1669, 0.336, 0.0003], ["Si", 0.3322, 0.6679, 0.0006], ["Si", 0.3315, 0.164, 0.0008], ["Si", 0.4934, 0.4986, 0.9997], ["Si", 0.6614, 0.8323, 0.0004], ["Si", 0.4951, 0.9977, 0.9995], ["Si", 0.6656, 0.3347, 1.0], ["Si", 0.8348, 0.6695, 0.0002], ["Si", 0.8317, 0.1659, 0.9992], ["C", 0.1655, 0.6683, 0.0133], ["C", 0.3315, 0.9983, 0.0144], ["C", 0.1647, 0.1671, 0.0138], ["C", 0.3308, 0.5015, 0.0147], ["C", 0.4974, 0.8337, 0.0143], ["C", 0.4973, 0.3333, 0.0136], ["C", 0.664, 0.6654, 0.0133], ["C", 0.831, 0.9985, 0.0136], ["C", 0.6638, 0.1649, 0.013], ["C", 0.8321, 0.5014, 0.014], ["C", 0.0003, 0.8352, 0.0143], ["C", 0.9983, 0.3339, 0.0133], ["Si", 0.1665, 0.6673, 0.0558], ["Si", 0.3332, 0.9996, 0.0562], ["Si", 0.166, 0.1669, 0.056], ["Si", 0.3329, 0.5005, 0.0563], ["Si", 0.4996, 0.8338, 0.0562], ["Si", 0.4997, 0.3339, 0.0558], ["Si", 0.6662, 0.6663, 0.0558], ["Si", 0.833, 1.0, 0.0559], ["Si", 0.666, 0.1662, 0.0555], ["Si", 0.8333, 0.5006, 0.0559], ["Si", 0.0004, 0.834, 0.0562], ["Si", 0.9996, 0.3337, 0.0556], ["C", 0.1667, 0.5, 0.0701], ["C", 0.3333, 0.8333, 0.0701], ["C", 0.1667, 1.0, 0.0701], ["C", 0.3333, 0.3333, 0.0701], ["C", 0.5, 0.6667, 0.0701], ["C", 0.5, 0.1667, 0.0701], ["C", 0.6667, 0.5, 0.0701], ["C", 0.8333, 0.8333, 0.0701], ["C", 0.6667, 1.0, 0.0701], ["C", 0.8333, 0.3333, 0.0701], ["C", 0.0, 0.6667, 0.0701], ["C", 0.0, 0.1667, 0.0701], ["Si", 0.1667, 0.5, 0.1124], ["Si", 0.3333, 0.8333, 0.1124], ["Si", 0.1667, 1.0, 0.1124], ["Si", 0.3333, 0.3333, 0.1124], ["Si", 0.5, 0.6667, 0.1124], ["Si", 0.5, 0.1667, 0.1124], ["Si", 0.6667, 0.5, 0.1124], ["Si", 0.8333, 0.8333, 0.1124], ["Si", 0.6667, 1.0, 0.1124], ["Si", 0.8333, 0.3333, 0.1124], ["Si", 0.0, 0.6667, 0.1124], ["Si", 0.0, 0.1667, 0.1124], ["C", 0.1667, 0.6667, 0.1265], ["C", 0.3333, 0.0, 0.1265], ["C", 0.1667, 0.1667, 0.1265], ["C", 0.3333, 0.5, 0.1265], ["C", 0.5, 0.8333, 0.1265], ["C", 0.5, 0.3333, 0.1265], ["C", 0.6667, 0.6667, 0.1265], ["C", 0.8333, 0.0, 0.1265], ["C", 0.6667, 0.1667, 0.1265], ["C", 0.8333, 0.5, 0.1265], ["C", 0.0, 0.8333, 0.1265], ["C", 0.0, 0.3333, 0.1265], ["Si", 0.1667, 0.6667, 0.1686], ["Si", 0.3333, 0.0, 0.1686], ["Si", 0.1667, 0.1667, 0.1686], ["Si", 0.3333, 0.5, 0.1686], ["Si", 0.5, 0.8333, 0.1686], ["Si", 0.5, 0.3333, 0.1686], ["Si", 0.6667, 0.6667, 0.1686], ["Si", 0.8333, 0.0, 0.1686], ["Si", 0.6667, 0.1667, 0.1686], ["Si", 0.8333, 0.5, 0.1686], ["Si", 0.0, 0.8333, 0.1686], ["Si", 0.0, 0.3333, 0.1686], ["C", 1.0, 0.5, 0.1825], ["C", 0.1667, 0.8333, 0.1825], ["C", 0.0, 0.0, 0.1825], ["C", 0.1667, 0.3333, 0.1825], ["C", 0.3333, 0.6667, 0.1825], ["C", 0.3333, 0.1667, 0.1825], ["C", 0.5, 0.5, 0.1825], ["C", 0.6667, 0.8333, 0.1825], ["C", 0.5, 1.0, 0.1825], ["C", 0.6667, 0.3333, 0.1825], ["C", 0.8333, 0.6667, 0.1825], ["C", 0.8333, 0.1667, 0.1825], ["Si", 1.0, 0.5, 0.2248], ["Si", 0.1667, 0.8333, 0.2248], ["Si", 0.0, 0.0, 0.2248], ["Si", 0.1667, 0.3333, 0.2248], ["Si", 0.3333, 0.6667, 0.2248], ["Si", 0.3333, 0.1667, 0.2248], ["Si", 0.5, 0.5, 0.2248], ["Si", 0.6667, 0.8333, 0.2248], ["Si", 0.5, 1.0, 0.2248], ["Si", 0.6667, 0.3333, 0.2248], ["Si", 0.8333, 0.6667, 0.2248], ["Si", 0.8333, 0.1667, 0.2248], ["C", 0.1667, 0.6667, 0.2389], ["C", 0.3333, 0.0, 0.2389], ["C", 0.1667, 0.1667, 0.2389], ["C", 0.3333, 0.5, 0.2389], ["C", 0.5, 0.8333, 0.2389], ["C", 0.5, 0.3333, 0.2389], ["C", 0.6667, 0.6667, 0.2389], ["C", 0.8333, 0.0, 0.2389], ["C", 0.6667, 0.1667, 0.2389], ["C", 0.8333, 0.5, 0.2389], ["C", 0.0, 0.8333, 0.2389], ["C", 0.0, 0.3333, 0.2389], ["H", 0.1667, 0.6667, 0.2627], ["H", 0.3333, 0.0, 0.2627], ["H", 0.1667, 0.1667, 0.2627], ["H", 0.3333, 0.5, 0.2627], ["H", 0.5, 0.8333, 0.2627], ["H", 0.5, 0.3333, 0.2627], ["H", 0.6667, 0.6667, 0.2627], ["H", 0.8333, 0.0, 0.2627], ["H", 0.6667, 0.1667, 0.2627], ["H", 0.8333, 0.5, 0.2627], ["H", 0.0, 0.8333, 0.2627], ["H", 0.0, 0.3333, 0.2627], ["O", 0.7558, 0.3061, 0.9064], ["Al", 0.8414, 0.7385, 0.7332], ["O", 0.4859, 0.6659, 0.9172], ["O", 0.0754, 0.44, 0.7439], ["O", 0.5527, 0.9376, 0.7437], ["O", 0.1604, 0.8418, 0.9619], ["O", 0.1332, 0.4284, 0.8595], ["Al", 0.3352, 0.0133, 0.9387], ["Mg", 0.1697, 0.9933, 0.7671], ["O", 0.4897, 0.7188, 0.8036], ["Al", 0.6897, 0.0907, 0.7652], ["Al", 0.4929, 0.2172, 0.7687], ["Mg", 0.8412, 0.6542, 0.827], ["O", 0.6799, 0.8338, 0.6476], ["O", 0.839, 0.5491, 0.8646], ["Mg", 0.3446, 0.5002, 0.669], ["Al", 0.9939, 0.8393, 0.9395], ["Mg", 0.7746, 0.1369, 0.8911], ["O", 0.395, 0.4503, 0.8462], ["O", 0.002, 0.5096, 0.9632], ["Mg", 0.1128, 0.8992, 0.8803], ["O", 0.3663, 0.0487, 0.7537], ["Al", 0.609, 0.799, 0.8883], ["O", 0.3379, 0.8553, 0.695], ["O", 0.6637, 0.2408, 0.7597], ["Mg", 0.5047, 0.8284, 0.6698], ["Al", 0.1481, 0.7452, 0.8059], ["Mg", 0.9427, 0.3383, 0.9386], ["O", 0.0074, 0.728, 0.9092], ["O", 0.1777, 0.1359, 0.8552], ["Mg", 0.1648, 0.6802, 0.673], ["O", 0.6508, 0.4963, 0.9131], ["O", 0.337, 0.3467, 0.6944], ["Mg", 0.0081, 0.5146, 0.8469], ["O", 0.9374, 0.8253, 0.8563], ["O", 0.0034, 0.8859, 0.7432], ["Al", 0.1386, 0.3646, 0.895], ["O", 0.1825, 0.8544, 0.649], ["Mg", 0.9829, 0.0552, 0.7376], ["O", 0.3178, 0.9844, 0.8652], ["O", 0.4209, 0.2543, 0.8021], ["O", 0.9794, 0.1342, 0.698], ["Al", 0.3366, 0.8335, 0.8729], ["Al", 0.8297, 0.6917, 0.8877], ["O", 0.791, 0.3343, 0.7052], ["Mg", 0.9363, 0.2836, 0.7191], ["Al", 0.6209, 0.8333, 0.7229], ["O", 0.5105, 0.6787, 0.6986], ["Mg", 0.3315, 0.5933, 0.8342], ["O", 0.2212, 0.4272, 0.7986], ["Al", 0.8131, 0.152, 0.8295], ["O", 0.8475, 0.6941, 0.9641], ["O", 0.1755, 0.0129, 0.9176], ["Mg", 0.4947, 0.3201, 0.6748], ["O", 0.6553, 0.4905, 0.6979], ["O", 0.4688, 0.9727, 0.9623], ["O", 0.2008, 0.7178, 0.7702], ["O", 0.6951, 0.7624, 0.7509], ["Mg", 0.0301, 0.6079, 0.7425], ["Mg", 0.3256, 0.3455, 0.7726], ["O", 0.6406, 0.5616, 0.8058], ["O", 0.975, 0.2096, 0.9077], ["Mg", 0.1591, 0.1994, 0.6755], ["O", 0.3334, 0.1455, 0.6496], ["O", 0.3415, 0.6715, 0.963], ["O", 0.9933, 0.995, 0.6502], ["O", 0.9738, 0.5997, 0.8108], ["Al", 0.326, 0.5092, 0.9407], ["O", 0.2198, 0.7119, 0.842], ["O", 0.0063, 0.5137, 0.6491], ["O", 0.7657, 0.0053, 0.8556], ["Al", 0.5148, 0.4101, 0.828], ["Mg", 0.1797, 0.3052, 0.8346], ["O", 0.6661, 0.3241, 0.6491], ["Mg", 0.6775, 0.1681, 0.6759], ["O", 0.821, 0.1391, 0.6491], ["Al", 0.7234, 0.366, 0.8711], ["O", 0.6628, 0.6837, 0.8719], ["Mg", 0.9622, 0.0149, 0.8472], ["O", 0.6796, 0.9737, 0.6945], ["Al", 0.5707, 0.6477, 0.7811], ["Al", 0.3572, 0.9983, 0.6676], ["O", 0.8627, 0.1364, 0.7532], ["Al", 0.6242, 0.3282, 0.928], ["Mg", 0.6631, 0.6527, 0.9421], ["O", 0.9769, 0.1727, 0.8177], ["Mg", 0.9866, 0.8141, 0.6739], ["Mg", 0.4951, 0.4981, 0.8872], ["O", 0.4807, 0.1242, 0.6957], ["O", 0.671, 0.3392, 0.9644], ["Mg", 0.0425, 0.2762, 0.7777], ["O", 0.8231, 0.8199, 0.6974], ["O", 0.1502, 0.1725, 0.7629], ["O", 0.8353, 0.8247, 0.9172], ["O", 0.3312, 0.6651, 0.649], ["Al", 0.4284, 0.9827, 0.725], ["O", 0.6479, 0.832, 0.9635], ["O", 0.5479, 0.3237, 0.8586], ["Mg", 0.5915, 0.8826, 0.8278], ["O", 0.8269, 0.5744, 0.7459], ["Mg", 0.8418, 0.4979, 0.6752], ["O", 0.8101, 0.2878, 0.8502], ["O", 0.4792, 0.5073, 0.9632], ["O", 0.5191, 0.3598, 0.7464], ["O", 0.4754, 0.7972, 0.8634], ["Mg", 0.3376, 0.1756, 0.8868], ["Mg", 0.6695, 0.6582, 0.6719], ["O", 0.3346, 0.8377, 0.9144], ["O", 0.2964, 0.3535, 0.9088], ["Mg", 0.1796, 0.1776, 0.9413], ["Mg", 0.2588, 0.5733, 0.7671], ["O", 0.8341, 0.6613, 0.6481], ["O", 0.6469, 0.9482, 0.9129], ["O", 0.4239, 0.5431, 0.7567], ["O", 0.0112, 0.6708, 0.6982], ["O", 0.9992, 0.9972, 0.9625], ["O", 0.1847, 0.3449, 0.9636], ["O", 0.465, 0.1703, 0.9174], ["O", 0.6709, 0.0596, 0.8038], ["O", 0.5079, 0.5025, 0.6472], ["Mg", 0.2912, 0.0755, 0.8296], ["Al", 0.6986, 0.4021, 0.7308], ["Mg", 0.1397, 0.6669, 0.9343], ["Mg", 0.8224, 0.9899, 0.9399], ["O", 0.1666, 0.9175, 0.8057], ["Mg", 0.4835, 0.4888, 0.7208], ["Al", 0.4881, 0.8329, 0.9391], ["O", 0.1764, 0.3438, 0.6476], ["O", 0.1678, 0.5034, 0.9199], ["Al", 0.8375, 0.9986, 0.6733], ["O", 0.4985, 0.9932, 0.6467], ["O", 0.8391, 0.161, 0.9629], ["O", 0.3199, 0.1432, 0.9649]]}, "definitions": "The barrier for holes is the channel's valence edge less the insulator's, and that for electrons is the insulator's conduction edge less the channel's. By our own rule, the glass's valence edge passes over one filled level for every 20 anions, which in oxides usually puts it 0.2 to 0.7 eV under the highest, and with nitrogen can put it further. Its conduction edge passes over up to as many empty levels that are spread over fewer than ten atoms.", "run_times": ["r²SCAN and HSE06 on the channel's crystal (8 atoms): 8 s on 16 vCPUs (Intel Xeon).", "melt, quench and vibrations of the glass with PET-MAD, 6 runs (132 atoms): 1,480 to 3,333 s each on 4 vCPUs (AMD EPYC, Intel Xeon).", "r²SCAN relaxation of the glass in the DFT code, 6 runs (132 atoms): 103 to 296 s each on 16 vCPUs (AMD EPYC).", "levels of the glass in the DFT code, once with HSE06 and twice with dielectric-dependent PBE0, 6 runs (132 atoms): 271 to 443 s each on 16 vCPUs (AMD EPYC).", "melt and quench of the insulator on the channel with PET-MAD, 10 runs (301 atoms): 919 to 1,281 s each on 16 vCPUs (AMD EPYC, Intel Xeon).", "r²SCAN relaxation of the stack in the DFT code, 10 runs (397 atoms): 138 to 260 s each on 16 vCPUs (AMD EPYC, Intel Xeon)."]}